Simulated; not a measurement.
{"formula": "CaHfBr6", "space_group": "P-31m", "property": "orbital make-up of the electronic states", "method": {"name": "r²SCAN+rVV10, with Löwdin's projections of the states", "program": "our DFT code", "known_error": "In our tests on 61 crystals, our DFT code and VASP agreed within 0.05 eV on a centre and 1 point on a share nine times in ten, but another choice of orbitals often changes a share by 10 to 60% of itself, and typically moves a centre by 0.1 eV, or by 0.3 for an early metal's d and 0.7 for a metal's p."}, "notes": ["Our DFT code projects the states on free atoms' orbitals, made orthogonal by Löwdin's method, and our own script averages over energy, so counts and shares are approximate.", "A shell's centre is the mean energy of the middle 80% of its filled states, over all its element's atoms, and its marks are the means around their 10% and 90% points. Its count includes its share of the bonds, so a formally empty shell has one too.", "Energies are from the valence-band top, and states are counted down to −17 eV. A shell may have gaps between its marks, so its centre is a mean and needn't be a level. Weight in a distant band can pull a mark far out, and the centre too.", "The shares of the highest filled and the lowest empty state are means over any states that are degenerate with them. Those within 0.3 eV can differ, since a flatter band nearby can outweigh that state.", "The rest of the states lies in shells that aren't named, such as most elements' outer s, or in no orbital, as between the atoms. Most metals' empty p shells aren't projected on, so their neighbours' counts and shares take in part of that weight.", "The empty d shell of Ca is projected on for the shares, and not for the counts.", "The d shell of Ca is wide enough to take in part of the neighbours' states, so its weight in the filled states can be too high.", "These states are calculated without spin–orbit coupling, which would split Br 4p and Hf 5d.", "The remaining notes are on the crystal's structure and ground state.", "The gap of a halide in r²SCAN+rVV10 is typically 25 to 35% too narrow, by our tests."], "structure": {"cell": {"a": 6.662, "c": 7.069}, "sites": [["Ca", "1a", 0, 0, 0], ["Hf", "1b", 0, 0, 0.5], ["Br", "6k", 0.3165, 0, 0.2803]], "relaxed_in": "r²SCAN+rVV10", "starting_structure": "a calculated one, made by putting other elements into a structure from the Materials Project or the Crystallography Open Database and relaxing it with the learned potential PET-OMat"}, "values": {"filled_shells": {"Hf 5d": {"electrons_per_atom": 2.5, "centre_eV": null, "lower_mark_eV": null, "upper_mark_eV": -1.8}, "Br 4p": {"electrons_per_atom": 5.4, "centre_eV": -1.58, "lower_mark_eV": -2.9, "upper_mark_eV": -0.4}}, "shares_within_0.3_eV_of_the_valence_band_top_percent": {"Br 4p": 99}, "shares_within_0.3_eV_of_the_conduction_band_bottom_percent": {"Hf 5d": 63, "Br 4p": 16, "Ca 3d": 14, "the rest": 8}, "shares_of_the_highest_filled_state_percent": {"Br 4p": 100}, "shares_of_the_lowest_empty_state_percent": {"Hf 5d": 62, "Ca 3d": 16, "Br 4p": 13, "the rest": 9}}, "ground_state": {"method": "r²SCAN+rVV10", "program": "our DFT code", "energy_above_hull_meV_per_atom": 43, "magnetic_order": "none"}, "notes_on_the_results": {"notes": ["Part of Hf 5d lies far down, among the s bands, which pull its lower mark down to −11.8 eV, and can pull its centre too, which comes out at −3.19 eV, so neither is given as a value."]}, "run_times": {"this_property": ["Our DFT code, r²SCAN+rVV10 single point with density of states, 2 runs (8 atoms, 100 k-points, 800-point k-mesh for the density of states): 8 to 13 s each on 16 vCPUs.", "Of these, the runs added for the analysis of the shells (methods run: r²SCAN+rVV10) used 3.5 vCPU-minutes.", "Of these, the runs added for the analysis of the band edges (methods run: r²SCAN+rVV10) used 2.1 vCPU-minutes.", "A calculation may also rest on runs that weren't added for it."]}}